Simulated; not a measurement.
{"formula": "Ra2Cu2Cm2Ti2O11", "space_group": "P4/mmm", "property": "electric field gradients and quadrupole couplings", "method": {"name": "r²SCAN+U (U = 3 eV on Cu and 1.4 eV on Ti)", "program": "dft", "known_error": "In our tests on 74 crystals, none a known magnet or with a U, 83 quadrupole couplings lay typically 10% from the measured ones, but small ones can be far off, and in four salts with nearly degenerate d orbitals Fe's Mössbauer splittings were mostly 1.6 to 3 times too large."}, "notes": ["The gradients are for atoms at rest. Vzz is the tensor's principal value of largest size. A coupling is the size of eQVzz/h, for the isotope's tabulated quadrupole moment Q (Stone, IAEA, INDC(NDS)-0833, 2021). A site's number counts its element's sites in the structure's order.", "Spin–orbit coupling is left out, which can move the gradients at and beside Cm. In our tests it moved some heavy elements' by next to nothing, and Bi's in Bi₂Se₃ by over half.", "We haven't compared a gradient at Ra with measurement, so the known error doesn't cover it.", "The gradients are those of the magnetic state, whose order, uneven filling of the orbitals or slight distortion can give a site a gradient or an asymmetry that the structure's symmetry forbids. Where it makes a site's atoms differ, the largest is given. An NQR line leaves out the hyperfine field of that order, which would split it.", "The remaining notes are on the crystal's structure and ground state.", "Nearly all the compounds of Cm and Ra from which the hull is built are copies of like elements' compounds, so a missing competing phase is likelier than usual.", "The ground state's band edges weren't searched for again with spin–orbit coupling, so its gap with that may be too wide. The ground state's two gaps alone don't show whether spin–orbit coupling has inverted the bands.", "In our tests on ten oxides and oxychlorides of divalent Cu, the gap in r²SCAN with a U missed measured ones by 0.4 eV on average, and was from 1.0 too narrow to 0.4 too wide.", "With spin–orbit coupling a gap in r²SCAN+U is usually too narrow, unless the bands are inverted, so it needn't be nearer the real one than the gap without.", "r²SCAN+U can choose the wrong magnetic order, or give one to a crystal that really has none."], "caution": "Some of these results are doubtful; see the notes after them.", "values": {"sites": {"Ra": {"Vzz_1e21_V_per_m2": 10.3, "asymmetry": 0.0}, "Cu": {"Vzz_1e21_V_per_m2": -9.12, "asymmetry": 0.01, "Vzz_axis": "along c", "isotope": "63Cu", "quadrupole_coupling_size_MHz": 48.5, "highest_NQR_line_MHz": 24.3}, "Cm1": {"Vzz_1e21_V_per_m2": null}, "Cm2": {"Vzz_1e21_V_per_m2": null}, "Ti": {"Vzz_1e21_V_per_m2": -4.86, "asymmetry": 0.0, "isotope": "49Ti", "quadrupole_coupling_size_MHz": 29.0, "highest_NQR_line_MHz": 6.22}, "O1": {"Vzz_1e21_V_per_m2": 0.21, "asymmetry": 0.0, "isotope": "17O", "quadrupole_coupling_size_MHz": 0.127, "highest_NQR_line_MHz": 0.038}, "O2": {"Vzz_1e21_V_per_m2": 0.71, "asymmetry": 0.0, "isotope": "17O", "quadrupole_coupling_size_MHz": 0.441, "highest_NQR_line_MHz": 0.132}, "O3": {"Vzz_1e21_V_per_m2": -1.65, "asymmetry": 0.82, "isotope": "17O", "quadrupole_coupling_size_MHz": 1.02, "highest_NQR_line_MHz": 0.279}, "O4": {"Vzz_1e21_V_per_m2": 10.5, "asymmetry": 0.27, "isotope": "17O", "quadrupole_coupling_size_MHz": 6.52, "highest_NQR_line_MHz": 1.93}}}, "structure": {"cell": {"a": 3.929, "c": 16.094}, "sites": [["Ra", "2g", 0, 0, 0.2653], ["Cu", "2h", 0.5, 0.5, 0.3959], ["Cm", "1a", 0, 0, 0], ["Cm", "1b", 0, 0, 0.5], ["Ti", "2h", 0.5, 0.5, 0.123], ["O", "1c", 0.5, 0.5, 0], ["O", "2h", 0.5, 0.5, 0.2382], ["O", "4i", 0, 0.5, 0.1102], ["O", "4i", 0, 0.5, 0.4068]], "relaxed_in": "r²SCAN+U (U = 3 eV on Cu and 1.4 eV on Ti)", "starting_structure": "a guess, made by putting other elements into another crystal's structure, with its cell estimated from like compounds, by learned potentials and a fit to DFT's volumes"}, "ground_state": {"method": "r²SCAN+U", "program": "dft", "energy_above_hull_meV_per_atom": 7, "magnetic_order": "antiferromagnetic"}, "notes_on_the_results": {"notes": ["In 10²¹ V/m², Vzz comes out as −1.66 (asymmetry 0.00) at Cm1 and −15.9 (asymmetry 0.00) at Cm2. That isn't given as a value, since the f shell may be partly filled, and this calculation can't be relied on for which of its orbitals are filled.", "By Löwdin's projections, Cu's d orbitals hold 9.34 electrons, and dxy + dx²−y² − (dxz + dyz)/2 − dz² is −0.54, with z along the axis of Vzz. These counts move charge from anions to cations, so they compare only between sites with like neighbours, and to about 0.03 electron. A positive imbalance makes Vzz more positive, but uneven p orbitals, which aren't counted, often outweigh it.", "Where the asymmetry is near 1, Vzz's sign and axis say little.", "The remaining notes are on the crystal's structure and ground state.", "One compound that might be among its lowest competing phases, Ra₁₀Cu₁₅Cm₅O₃₃ (structure by analogy, space group P-1, with 63 atoms in its primitive cell), went uncalculated, so the energy above the hull may be too low.", "The electrons with a U may settle in several states, and this is the lowest that a search found in this cell."]}, "run_times": {"this_property": ["r²SCAN+U single point with electric field gradients (38 atoms, 100 k-points, spin-polarised): 49 s on 16 vCPUs (AMD EPYC).", "r²SCAN+U single point (38 atoms, 100 k-points, spin-polarised): 60 s on 16 vCPUs (AMD EPYC).", "Together these used 29 vCPU-minutes."]}}